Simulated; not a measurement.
{"formula": "TlBi2NiO6", "space_group": "R3", "property": "relaxed structure and formation energy", "method": {"name": "r²SCAN+U (U = 2.4 eV on Ni)", "program": "dft", "known_error": "On oxides and halides with a U in our tests, it missed measured formation enthalpies by 0.03 eV per atom and volumes by 1% on average. Its competing phases and elements may have used any of our builds. Put on one zero, their energies agreed within 0.13 meV per atom in nine of ten, but about one magnetic run in fifty ended in another state."}, "notes": ["A learned potential took the relaxation's first steps, and DFT finished it. No distortion of lower symmetry was looked for, except any that an order of spins or orbitals brings, so the crystal may be unstable against one.", "The values with spin–orbit coupling rest on a further run, with no atom moved and the spins started along c. All the others leave it out. In our tests on four compounds of Pb, formation energies lay 0.12 eV per atom below measured enthalpies on average without the coupling, and 0.03 below with it.", "The hull is built from a list of measured and predicted phases of these elements, in the same method. Most of those were relaxed by a learned potential and then loosely by DFT, which in a few left the potential's cell as it was.", "The energies of the metals with a U, and of O₂, F₂ and Cl₂, each have a shift that is fitted to measured formation enthalpies.", "A label such as Bi1 counts that element's sites, in the structure's order.", "Our list of phases has no other structure of this formula, so none was compared.", "In our tests on oxides of divalent Mn or Ni, the gap in r²SCAN with a U was mostly too narrow, by up to 1.8 eV.", "r²SCAN+U can choose the wrong magnetic order, or give one to a crystal that really has none."], "caution": "Some of these results are doubtful; see the notes after them.", "structure": {"cell": {"a": 5.719, "c": 14.714}, "sites": [["Tl", "3a", 0, 0, 0], ["Bi", "3a", 0, 0, 0.2169], ["Bi", "3a", 0, 0, 0.7295], ["Ni", "3a", 0, 0, 0.5139], ["O", "9b", 0.0135, 0.2838, 0.6101], ["O", "9b", 0.0189, 0.6177, 0.7831]], "relaxed_in": "r²SCAN+U (U = 2.4 eV on Ni)", "before_relaxation": {"source": "a calculated one from the Alexandria database", "space_group": "R3", "cell": {"a": 5.763, "c": 15.09}, "sites": [["Tl", "3a", 0, 0, 0], ["Bi", "3a", 0, 0, 0.2145], ["Bi", "3a", 0, 0, 0.7259], ["Ni", "3a", 0, 0, 0.5131], ["O", "9b", 0.0097, 0.2843, 0.6093], ["O", "9b", 0.0173, 0.6246, 0.7822]]}}, "values": {"formation_energy_eV_per_atom": -1.077, "energy_above_hull_meV_per_atom": 97, "band_gap_eV": 0.28, "gap_is_direct": false, "least_direct_gap_eV": 0.58, "density_g_per_cm3": 9.29, "volume_Å3_per_atom": 13.89, "magnetic_order": "ferromagnetic", "kind_of_order_is_decided_in_this_method": true, "net_moment_μB_per_formula_unit": 3.0, "formation_energy_with_spin_orbit_eV_per_atom": -0.973, "band_gap_with_spin_orbit_eV": 0.26, "dimensions_of_bonding": 3, "is_polar": true, "nearest_neighbours_Å": {"Ni–O": 2.08, "Tl–O": 2.2, "Bi–O": 2.24}, "neighbours": {"Tl": "6 O (3 at 2.20 and 3 at 2.40 Å) [TlO₆ octahedron, angles 75 to 107°]", "Bi1": "6 O (3 at 2.24 and 3 at 2.31 Å) [BiO₆ octahedron, angles 76 to 106°]", "Bi2": "6 O (3 at 2.37 and 3 at 2.38 Å) [BiO₆ octahedron, angles 71 to 110°]", "Ni": "6 O (3 at 2.08 and 3 at 2.13 Å) [NiO₆ octahedron, angles 80 to 101°]", "O1": "1 Ni at 2.13 Å, 1 Tl at 2.20 Å and 2 Bi at 2.31 and 2.37 Å", "O2": "1 Ni at 2.08 Å, 2 Bi at 2.24 and 2.38 Å and 1 Tl at 2.40 Å"}, "shortest_distances_of_other_pairs_Å": {"Bi–Ni": 3.17, "Tl–Bi": 3.19, "Tl–Ni": 3.99}, "lowest_mixture_of_other_formulas": [{"formula": "Bi4O7", "space_group": "P-1", "share_of_atoms": 0.55, "formation_energy_eV_per_atom": -1.291, "structure_is_from": "the Materials Project"}, {"formula": "Tl2O3", "space_group": "Ia-3", "share_of_atoms": 0.25, "formation_energy_eV_per_atom": -0.872, "structure_is_from": "the Materials Project"}, {"formula": "NiO", "space_group": "Fm-3m", "share_of_atoms": 0.2, "formation_energy_eV_per_atom": -1.234, "structure_is_from": "the Materials Project"}], "energy_above_that_mixture_meV_per_atom": 97}, "notes_on_the_results": {"notes": ["Through its 6 O, Tl shares a face with 1 Bi, edges with 3 Bi, and corners with 3 Bi and 6 Ni. Through its 6 O, Bi1 shares a face with 1 Tl, edges with 3 Ni, and corners with 3 Tl and 6 Bi (Bi–O–Bi 121 to 129°). Through its 6 O, Bi2 shares a face with 1 Ni, edges with 3 Tl, and corners with 6 Bi (Bi–O–Bi 121 to 129°) and 3 Ni. Through its 6 O, Ni shares a face with 1 Bi, edges with 3 Bi, and corners with 6 Tl and 3 Bi.", "The formation energy is relative to hcp Tl, rhombohedral Bi, Ni's fitted energy and O₂'s fitted energy.", "Occupations of the d shells' natural orbitals, out of 1 for each spin, with U = 2.4 eV on Ni: Ni, majority 1.00 × 3, 0.99 × 2 and minority 0.98 × 3, 0.15 × 2.", "The electrons with a U may settle in several states, and this is the lowest that a search found in this cell.", "The band gap runs from the top of the valence bands at a point near k = (0.04, 0.32, 0.9) in the majority spin to the bottom of the conduction bands at Γ in the other. The least direct gap within one spin lies at the zone-boundary point k = (0, 0, 1.5). Here k is in the reciprocal axes of the conventional cell.", "Spin–orbit coupling changes the gap by at most a third, and on average narrows the direct gaps by under a third of the least one, so the bands are taken not to be inverted by it."]}, "run_times": {"relaxation_and_ground_state": ["The learned potential PET-OMat, first guess at the structure, which DFT may not use (10 atoms): 9 s on 4 vCPUs (Intel Xeon).", "r²SCAN+U single point, 10 runs: from 6 s (10 atoms, 98 k-points, light settings) to 23 s (10 atoms, 4×4×4 k-mesh, spin-polarised) on 4 vCPUs, summing to 1.9 min.", "r²SCAN+U single point, 8 runs (spin-polarised): from 11 s (40 atoms, 25 k-points, light settings) to 59 s (40 atoms, 98 k-points) on 16 vCPUs (AMD EPYC), summing to 2.6 min.", "r²SCAN+U search for the lowest filling of the orbitals, 2 runs (10 atoms, 16 k-points, spin-polarised, light settings): 7 to 19 s each on 4 vCPUs (AMD EPYC).", "r²SCAN+U relaxation, 3 runs: from 7 s (10 atoms, 7×7×7 k-mesh, 2 steps) to 22 s (20 atoms, 64 k-points, spin-polarised, 6 steps) on 16 vCPUs (AMD EPYC), summing to 42 s.", "r²SCAN+U relaxation (10 atoms, 5×5×5 k-mesh, 8 steps): 17 s on 4 vCPUs (AMD EPYC).", "r²SCAN+U single point with band energies, 3 runs (10 atoms, 392 k-points, spin-polarised): from 10 s (bands at 15 k-points) to 22 s (bands at 175 k-points) on 16 vCPUs (AMD EPYC), summing to 46 s.", "r²SCAN+U single point with band energies (10 atoms, 98 k-points, bands at 17 k-points, spin-polarised): 12 s on 4 vCPUs (AMD EPYC).", "r²SCAN+U+SOC single point with band energies, 2 runs (10 atoms, 98 k-points): 13 s (with a search for the band edges over many further k-points) and 16 s (bands at 17 k-points) on 16 vCPUs (AMD EPYC).", "Together these used 85 vCPU-minutes."]}}